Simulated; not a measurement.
{"guest": "S", "face": "Rh(211)", "about": "S on the face and between the atoms under it. That bears on whether it gathers at the face of a growing film of Rh, or is buried in it. The face was cut from the crystal with a = 3.81 Å. It has (111) terraces three atoms wide, between (100) steps. In r²SCAN+rVV10 a thinner clean slab has a lower magnetic state, which isn't used.", "coverage": "1 S atom in the cell, or 1.4 on each nm²", "method": "Plane-wave PAW DFT in VASP 6.6.1, with its usual datasets at 450 eV. rev-vdW-DF2 made the structures, from the proposals of the learned potential PET-MAD. RPBE, BEEF-vdW and r²SCAN+rVV10 are single points on those, with all lengths scaled to each one's own lattice. The face is an ideal one, in a small cell with no other defect, and energies are electronic unless they say otherwise. The slab is Rh56, 10.0 Å thick with its lowest 16 atoms held, in a cell of 0.71 nm² by 23.6 Å. Its k-mesh is 3×3 for structures and 4×4 shifted for energies, which are extrapolated from a Gaussian smearing of 0.2 eV, and have a dipole correction. The slab's runs have no spin, and each state was tested for a magnet from one start in rev-vdW-DF2. Against rev-vdW-DF2's, lengths are +1.2% in RPBE, +1.2% in BEEF-vdW, -0.3% in r²SCAN+rVV10. A depth is measured from the surface that a ball of radius 4 Å traces as it rolls over the film's nuclei. An atom is on the face where that is negative, shallow down to 2.15 Å, and deep from there to 4.3 Å.", "search": "PET-MAD relaxed 177 starts of the atom, on the face and under it, and found 18 minima that leave the other atoms on their sites. DFT relaxed the lowest few of each zone. A zone's state is the lowest that ended there. Any structure in which whole planes of the film had slid was set aside, even if lower, since these values are for the unfaulted film. PET-MAD then tried 96 bands between near minima, and 48 pushes of the atom. A top is the highest saddle that DFT converged on the lowest route that was found between two states, and was followed down on both sides. A route may begin at any site on the face whose depth is less than −0.8 Å, since moves along the face are taken to be easier. A lower state or route may exist, and a hop this near the face needn't have the bulk's barrier. Last, as a test, each buried state with a film atom over 0.6 Å off its clean site was shaken at random, by about 0.08 Å an atom, and relaxed again. One such shake can miss an unstable state.", "known_errors": ["Our check against measurements, mostly quoted ones, had only lone atoms in pure metals, with no halogen and only two on a lattice site. It added the interstitials' zero-point energies. For the deepest H's energy against the enthalpy of solution in the bulk, in 14 cases (H), rev-vdW-DF2 was off by a mean 0.11 eV (24% of their mean size), and by 21% in the changes between them, which met our mark. The first figure is 42% in RPBE, 52% in BEEF-vdW and 23% in r²SCAN+rVV10. For the face's state against the deepest, beside the enthalpy of segregation, in 15 cases (C, S, Si and H), rev-vdW-DF2 was off by a mean 0.29 eV (23% of their mean size), and by 56% in the changes between them, which missed our mark. The first figure is 25% in RPBE, 25% in BEEF-vdW and 30% in r²SCAN+rVV10. Those on a lattice site were off by 0.70 eV (50%) and 0.75 eV (79%), against measurements that we had marked beforehand as weak.", "For the barriers against measured ones, most of which are of diffusion in the bulk and were set beside the inner hop's, in 15 cases (C, H, N and O), rev-vdW-DF2 was off by a mean 0.24 eV (18% of their mean size), and by 34% in the changes between them, which missed our mark. The first figure is 17% in RPBE, 19% in BEEF-vdW and 19% in r²SCAN+rVV10.", "In random samples, the differences between a case's states and tops moved by a mean 0.01 eV (1% of their mean size) and at most 0.10 eV, in 174 cases, with two more k-points each way in rev-vdW-DF2. Lone atoms' formation energies then moved by a mean 0.01 eV (1% of their mean size) and at most 0.14 eV, in 171 cases. The Bader charges' grid wasn't tested.", "Our DFT code, a second code with its own datasets, differed on the energies between states and tops by a mean 0.02 eV (1% of their mean size) and at most 0.14 eV, in 122 cases, and in r²SCAN+rVV10 by a mean 0.02 eV (1% of their mean size) and at most 0.15 eV, in 122 cases. It didn't repeat the formation energies.", "On lattice sites, a larger slab moved those differences in rev-vdW-DF2 by a mean 0.11 eV (13% of their mean size) and at most 0.53 eV, in 18 cases, and the formation energies by a mean 0.09 eV (5% of their mean size) and at most 0.59 eV, in 20 cases.", "Between the atoms, a larger slab moved those differences in rev-vdW-DF2 by a mean 0.08 eV (4% of their mean size) and at most 0.37 eV, in 9 cases, and the formation energies by a mean 0.05 eV (4% of their mean size) and at most 0.20 eV, in 9 cases.", "With three times the starts, on the same potential, 1 of 119 states and 1 of 15 tops were new or over 0.05 eV lower."], "states": {"on the face": {"formation_energy_eV": {"from": "H2S less H2, in the gas", "rev-vdW-DF2": -2.68, "RPBE": -2.03, "BEEF-vdW": -2.3, "r²SCAN+rVV10": -2.78, "range": "0.75 eV, 31% of their mean size", "signs": "agree"}, "in_rev-vdW-DF2": {"depth_Å": -1.54, "height_over_the_clean_face's_outermost_atoms_Å": 0.49, "nearest_neighbours_Å": {"Rh": [2.36, 2.36, 2.36, 2.36, 2.84]}, "bader_charge_e": -0.3, "largest_move_of_a_film_atom_Å": 0.06, "strain_energy_of_the_film_without_its_guests_on_the_structures_mesh_eV": 0.05, "wavenumbers_cm-1": "182 218 275", "it_and_its_neighbours_Å": "S 0.00 0.00 0.49; Rh -2.31 0.14 0.03; Rh -0.59 2.24 0.03; Rh -0.57 -1.30 -1.40; Rh 1.16 0.82 -1.40; Rh 2.01 -1.64 -0.66"}}, "shallow": {"formation_energy_eV": {"from": "H2S less H2, in the gas", "rev-vdW-DF2": 0.01, "RPBE": 0.41, "BEEF-vdW": 0.07, "r²SCAN+rVV10": -0.06, "range": "0.47 eV, 342% of their mean size", "signs": "differ"}, "energy_over_that_on_the_face_eV": {"rev-vdW-DF2": 2.69, "RPBE": 2.44, "BEEF-vdW": 2.37, "r²SCAN+rVV10": 2.72, "range": "0.35 eV, 14% of their mean size", "signs": "agree"}, "in_rev-vdW-DF2": {"depth_Å": 0.98, "height_over_the_clean_face's_outermost_atoms_Å": -1.17, "nearest_neighbours_Å": {"Rh": [2.1, 2.22, 2.22, 2.32, 2.32]}, "bader_charge_e": -0.18, "largest_move_of_a_film_atom_Å": 1.49, "strain_energy_of_the_film_without_its_guests_on_the_structures_mesh_eV": 2.72, "wavenumbers_cm-1": "290 291 441", "it_and_its_neighbours_Å": "S 0.00 0.00 -1.17; Rh 0.67 -0.55 0.74; Rh -0.41 2.18 -1.34; Rh -2.22 -0.03 -1.34; Rh 1.28 0.70 -2.98; Rh -0.43 -1.39 -2.98"}}, "deep": {"formation_energy_eV": {"from": "H2S less H2, in the gas", "rev-vdW-DF2": 2.01, "RPBE": 2.19, "BEEF-vdW": 1.87, "r²SCAN+rVV10": 2.01, "range": "0.32 eV, 16% of their mean size", "signs": "agree"}, "energy_over_that_on_the_face_eV": {"rev-vdW-DF2": 4.68, "RPBE": 4.22, "BEEF-vdW": 4.17, "r²SCAN+rVV10": 4.79, "range": "0.62 eV, 14% of their mean size", "signs": "agree"}, "in_rev-vdW-DF2": {"depth_Å": 3.15, "height_over_the_clean_face's_outermost_atoms_Å": -3.63, "nearest_neighbours_Å": {"Rh": [2.14, 2.14, 2.15, 2.15, 2.15, 2.17]}, "bader_charge_e": -0.13, "largest_move_of_a_film_atom_Å": 0.39, "strain_energy_of_the_film_without_its_guests_on_the_structures_mesh_eV": 2.34, "wavenumbers_cm-1": "427 450 466", "it_and_its_neighbours_Å": "S 0.00 0.00 -3.63; Rh -0.03 1.95 -2.76; Rh -1.92 -0.37 -2.76; Rh 1.87 0.40 -4.60; Rh -0.02 -1.92 -4.60; Rh 0.96 -0.79 -1.88; Rh -0.95 0.77 -5.42"}}}, "barriers": {"rates": "By transition-state theory for one atom, at kT/h over the highest in free energy of the top and the two states, with no tunnelling or count of equivalent paths. Only that atom vibrates, harmonically and as in rev-vdW-DF2, with modes under 50 cm⁻¹ raised to that. At a top it has the two modes across its own motion.", "°C": [200, 300, 400], "from the face to the shallow state": {"route": "PET-MAD's route has 3 saddles, of which DFT tried the highest 3. DFT tried the tops of 3 routes.", "inward": {"barrier_eV": {"rev-vdW-DF2": 2.92, "RPBE": 2.65, "BEEF-vdW": 2.63, "r²SCAN+rVV10": 2.93, "range": "0.30 eV, 11% of their mean size"}, "rev-vdW-DF2_zero_point_change_to_the_top_eV": 0.0, "rev-vdW-DF2_prefactor_at_300_°C_per_s": "3.1e+12", "log10_rate_constant_per_s": {"rev-vdW-DF2": [-18.6, -13.2, -9.4], "RPBE": [-15.7, -10.8, -7.3], "BEEF-vdW": [-15.5, -10.6, -7.2], "r²SCAN+rVV10": [-18.7, -13.3, -9.5], "range": [3.2, 2.7, 2.3]}}, "outward": {"barrier_eV": {"rev-vdW-DF2": 0.23, "RPBE": 0.21, "BEEF-vdW": 0.26, "r²SCAN+rVV10": 0.21, "range": "0.05 eV, 22% of their mean size"}, "rev-vdW-DF2_zero_point_change_to_the_top_eV": -0.02, "rev-vdW-DF2_prefactor_at_300_°C_per_s": "7.2e+12", "log10_rate_constant_per_s": {"rev-vdW-DF2": [10.6, 11.0, 11.3], "RPBE": [10.9, 11.2, 11.5], "BEEF-vdW": [10.3, 10.8, 11.1], "r²SCAN+rVV10": [10.8, 11.2, 11.5], "range": [0.6, 0.4, 0.4]}}, "top_in_rev-vdW-DF2": {"depth_Å": 0.24, "height_over_the_clean_face's_outermost_atoms_Å": -1.09, "nearest_neighbours_Å": {"Rh": [2.13, 2.21, 2.24, 2.34, 2.39]}, "bader_charge_e": -0.23, "largest_move_of_a_film_atom_Å": 1.47, "strain_energy_of_the_film_without_its_guests_on_the_structures_mesh_eV": 2.81, "wavenumbers_cm-1": "252 406", "it_and_its_neighbours_Å": "S 0.00 0.00 -1.09; Rh 1.06 -1.27 0.25; Rh -0.46 2.15 -1.34; Rh -2.22 -0.04 -1.37; Rh 1.24 0.65 -2.97; Rh -0.45 -1.42 -2.96"}, "minima_on_its_two_sides_in_rev-vdW-DF2": {"outer": {"is": "with one of the film's atoms moved by over 1.5 Å", "depth_Å": -0.35, "eV_against_the_top_on_the_structures_mesh": -0.25}, "inner": {"is": "shallow", "depth_Å": 0.98, "eV_against_the_top_on_the_structures_mesh": -0.25}}}, "from the shallow state to the deep state": {"route": "PET-MAD's route has 9 saddles, of which DFT tried the highest 3. DFT tried the tops of 2 routes.", "inward": {"no_single_barrier_or_rate": "In rev-vdW-DF2 on the structures' mesh, the route passes a minimum 2.49 eV under this state, at a depth of -1.9 Å, from which it has to climb 4.75 eV. That minimum would hold the atom, and the top's height wouldn't give the time that this way takes.", "top_over_this_state_eV": {"rev-vdW-DF2": 2.32, "RPBE": 2.13, "BEEF-vdW": 2.16, "r²SCAN+rVV10": 2.4, "range": "0.27 eV, 12% of their mean size"}}, "outward": {"no_single_barrier_or_rate": "In rev-vdW-DF2 on the structures' mesh, the route passes a minimum 4.42 eV under this state, at a depth of -1.9 Å, from which it has to climb 2.77 eV. That minimum would hold the atom, and the top's height wouldn't give the time that this way takes.", "top_over_this_state_eV": {"rev-vdW-DF2": 0.32, "RPBE": 0.35, "BEEF-vdW": 0.36, "r²SCAN+rVV10": 0.32, "range": "0.04 eV, 12% of their mean size"}}, "top_in_rev-vdW-DF2": {"depth_Å": 2.94, "height_over_the_clean_face's_outermost_atoms_Å": -3.45, "nearest_neighbours_Å": {"Rh": [2.12, 2.14, 2.18, 2.18, 2.19, 2.49]}, "bader_charge_e": -0.15, "largest_move_of_a_film_atom_Å": 0.89, "strain_energy_of_the_film_without_its_guests_on_the_structures_mesh_eV": 3.18, "wavenumbers_cm-1": "393 443", "it_and_its_neighbours_Å": "S 0.00 0.00 -3.45; Rh -1.85 -0.05 -2.41; Rh 0.48 -1.74 -4.61; Rh 1.49 -0.58 -1.97; Rh 0.49 2.03 -2.83; Rh -0.44 0.90 -5.40; Rh 2.18 0.52 -4.53"}, "minima_on_its_two_sides_in_rev-vdW-DF2": {"outer": {"is": "with one of the film's atoms moved by over 1.5 Å", "depth_Å": 2.77, "eV_against_the_top_on_the_structures_mesh": -0.43}, "inner": {"is": "deep", "depth_Å": 3.15, "eV_against_the_top_on_the_structures_mesh": -0.33}}}}, "doubts": ["Some of these results are doubtful; see the notes after them."], "notes_on_the_results": {"doubts": ["The shallow state has one of the film's atoms 1.5 Å off its site, so its energy includes that rearrangement.", "The deep state isn't the lowest that was found. A structure with one of the film's atoms moved by over 1.5 Å lies 0.31 eV lower, in rev-vdW-DF2 on the structures' mesh, and such structures weren't sought for themselves.", "The top before the shallow state is mainly a motion of other atoms than the one that goes in, so its prefactors are rough."]}, "run_times": ["rev-vdW-DF2 single points on a crystal at several volumes in VASP (1 atoms): 361 s on 16 vCPUs (AMD EPYC).", "RPBE single points on a crystal at several volumes in VASP (1 atoms): 28 s on 16 vCPUs (Intel Xeon).", "BEEF-vdW single points on a crystal at several volumes in VASP (1 atoms): 242 s on 16 vCPUs (Intel Xeon).", "r²SCAN+rVV10 single points on a crystal at several volumes in VASP (1 atoms): 82 s on 16 vCPUs (AMD EPYC).", "a search with the learned potential PET-MAD, 6 runs (56 to 57 atoms): 22 to 8,096 s each on 16 vCPUs (AMD EPYC, Intel Xeon).", "rev-vdW-DF2 relaxation of a slab in VASP, with the learned potential PET-MAD choosing the steps, 17 runs (56 to 57 atoms): 774 to 11,989 s each on 16 vCPUs (AMD EPYC, Intel Xeon).", "rev-vdW-DF2 single point on a slab in VASP, with Bader's charges by critic2, 7 runs (56 to 57 atoms): 820 to 1,151 s each on 16 vCPUs (AMD EPYC, Intel Xeon).", "RPBE, BEEF-vdW and r²SCAN+rVV10 single points on a slab in VASP, 6 runs (56 to 57 atoms): 3,254 to 5,424 s each on 16 vCPUs (AMD EPYC, Intel Xeon).", "rev-vdW-DF2 test for spin in VASP (56 atoms): 4,342 s on 16 vCPUs (AMD EPYC).", "rev-vdW-DF2 test for spin, force constants of a guest, and single point without it in VASP, 5 runs (57 atoms): 6,017 to 14,462 s each on 16 vCPUs (AMD EPYC, Intel Xeon).", "rev-vdW-DF2 search for a saddle in VASP, with the learned potential PET-MAD choosing the steps, 11 runs (57 atoms): 1,932 to 6,091 s each on 16 vCPUs (AMD EPYC, Intel Xeon).", "rev-vdW-DF2 relaxations from a saddle's two sides in VASP, with the learned potential PET-MAD choosing the steps, 2 runs (57 atoms): 3,663 to 5,425 s each on 16 vCPUs (AMD EPYC).", "rev-vdW-DF2 band between two minima in VASP, with the learned potential PET-MAD choosing the steps (57 atoms): 15,936 s on 32 vCPUs (AMD EPYC).", "rev-vdW-DF2 relaxation of a molecule, and its single points in four functionals, in VASP, 2 runs (2 to 3 atoms): 132 to 206 s each on 16 vCPUs (AMD EPYC)."]}